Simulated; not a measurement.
{"formula": "BaLaAgTeS2", "space_group": "Cmcm", "property": "spin–orbit splittings at the band edges", "method": {"name": "r²SCAN with spin–orbit coupling", "program": "dft", "known_error": "In our tests on 11 semiconductors with no atom heavier than tellurium, r²SCAN's split-off energies were typically 5% under the measured ones (in Carrier and Wei, arXiv:cond-mat/0403409), while its gaps are usually too narrow, and its spin splittings have had only one test against measurement (Sakano et al., arXiv:1205.3005)."}, "notes": ["The bands, and so the gap, were made self-consistent with spin–orbit coupling, with no atom moved.", "The crystal has an inversion, which with time reversal keeps every level twofold, so no band's spins are split.", "Coordinates of k are in the reciprocal axes of the conventional cell.", "The remaining notes are on the crystal's structure and ground state.", "r²SCAN+rVV10 puts Cu's and Ag's filled d levels too high, so such a compound's gap is typically 0.6 to 1.1 eV too narrow, and can close."], "values": {"r²SCAN_gap_without_the_coupling_eV": 1.54, "r²SCAN_gap_with_the_coupling_eV": 1.48, "valence_top_at": "Γ", "conduction_bottom_at": "zone-boundary point k = (0, 1, 0)", "valence_spin_splitting_meV": 0, "valence_spin_splitting_coefficient_α_eV_Å": 0, "conduction_spin_splitting_meV": 0, "conduction_spin_splitting_coefficient_α_eV_Å": 0}, "structure": {"cell": {"a": 4.296, "b": 14.664, "c": 11.53}, "sites": [["Ag", "4c", 0, 0.4837, 0.25], ["Ba", "4c", 0, 0.784, 0.25], ["La", "4a", 0, 0, 0], ["Te", "4c", 0, 0.1028, 0.25], ["S", "8f", 0, 0.3785, 0.0751]], "relaxed_in": "r²SCAN+rVV10", "starting_structure": "a calculated one from the Open Quantum Materials Database"}, "ground_state": {"method": "r²SCAN+rVV10", "program": "dft", "energy_above_hull_meV_per_atom": 91, "magnetic_order": "none"}, "notes_on_the_results": {"notes": ["Without the coupling, neither edge is a threefold level that lies clear of the other bands, so no split-off energy is given."]}, "run_times": {"this_property": ["r²SCAN single point, 2 runs (12 atoms): 10 s (24 k-points) and 16 s (120 k-points) on 4 vCPUs (AMD EPYC).", "r²SCAN single point with band energies (12 atoms, 24 k-points, bands at 56 k-points): 12 s on 16 vCPUs (Intel Xeon).", "r²SCAN single point with band energies (12 atoms, 24 k-points, bands at 8 k-points): 12 s on 4 vCPUs (AMD EPYC).", "r²SCAN+SOC single point with band energies (12 atoms, 24 k-points, with a search for the band edges over many further k-points): 19 s on 16 vCPUs (AMD EPYC).", "Together these used 11 vCPU-minutes."]}}